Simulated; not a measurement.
{"formula": "Ba2CaFeO6", "space_group": "Fm-3m", "property": "lattice thermal conductivity", "of": {"temperature_K": 300}, "method": {"name": "the phonons' Boltzmann equation with three-phonon, four-phonon and isotope scattering but none by electrons or spins, and wave-like tunnelling between branches, on forces from r²SCAN+U", "program": "The DFT code, phono3py 4.13 and FourPhonon 1.3, with our own scripts for the force constants", "known_error": "In our test on six metals, against the lattice's part in published calculations that have the electrons' scattering, three came within 15% and three were about 2 to 4 times too high, and four carbides and nitrides that we checked for their high values were 4 to 9 times too high."}, "notes": ["The crystal is taken as perfectly ordered, and any mixing of its elements on one kind of site, as in a solid solution, would usually lower the conductivity, and greatly if their masses differ widely.", "The conductivity is a mean over directions, for the perfect lattice as it is at 0 K, whether or not that survives to this temperature.", "The force constants were fitted to the forces in 52 randomly displaced supercells, without the long-range forces of Born charges, which need a gap.", "The forces are those of the ferromagnetic state that was calculated, at 0 K. Heat that the spins carry is left out, and so is their scattering of phonons. That scattering would lower the lattice's part, above all where the spins are disordered.", "The strongest bonds set the cubic forces' share, which says little of a loosely held atom.", "The carriers' medians are weighted by the heat that each mode carries, and that of the free path needn't be the product of the other two. These medians follow whichever modes still carry the heat, so more scattering can raise them.", "Branches are counted from the lowest at each wavevector.", "The phonons' mesh has 729 wavevectors, and a listed mode's share of the heat is that of all its equivalent wavevectors together. The modes nearest Γ also stand for the longer waves that the mesh misses, so their shares, and those of the lowest frequencies, depend on the mesh.", "Tunnelling between branches is in the conductivity, and is left out of the shares of the heat and of the medians.", "The heat capacity and the diffusivity too are the vibrations' alone.", "The supercells' electrons are smeared by 0.2 eV, which weakens any anomaly that comes from the Fermi surface.", "Wavevectors q are in the reciprocal axes of the conventional cell.", "The remaining notes are on the crystal's structure and ground state.", "r²SCAN+U can choose the wrong magnetic order, or give one to a crystal that really has none."], "caution": "Some of these results are doubtful; see the notes after them.", "structure": {"cell": {"a": 8.237}, "sites": [["Ba", "8c", 0.25, 0.25, 0.25], ["Ca", "4a", 0, 0, 0], ["Fe", "4b", 0.5, 0.5, 0.5], ["O", "24e", 0.2753, 0, 0]], "relaxed_in": "r²SCAN+U (U = 2.5 eV on Fe)", "starting_structure": "a calculated one from the Open Quantum Materials Database"}, "values": {"conductivity_W_per_m_K": 4.5, "isotopically_pure_conductivity_W_per_m_K": 4.5, "conductivity_in_100_nm_grains_W_per_m_K": 2.7, "frequency_below_which_heat_is_carried_in_100_nm_grains_cm-1": {"50%": 61, "90%": 203}, "percent_of_heat_by_the_lowest_three_branches_in_100_nm_grains": 68, "lattice_thermal_diffusivity_mm2_per_s": 1.8, "isochoric_heat_capacity_MJ_per_m3_K": 2.48, "heat_carriers": {"median_free_path_nm": 68, "median_speed_km_per_s": 2.9, "median_lifetime_ps": 24, "percent_of_heat_capacity_that_carries_half_the_heat": 0.49}, "frequency_below_which_heat_is_carried_cm-1": {"50%": 46, "90%": 163}, "percent_of_heat_by_frequency_cm-1": {"0 to 50": 52, "50 to 100": 30, "100 to 150": 4, "150 to 200": 8, "200 to 250": 0, "250 to 300": 1, "over 300": 5}, "percent_of_heat_by_branch": {"1": 27, "2": 30, "3": 24, "4": 0, "5": 1, "6": 0, "7 to 30": 17}, "modes_that_carry_the_most_heat": [{"branch": 3, "at": "q = (1/9, 1/9, 1/9)", "equivalent_wavevectors": 8, "frequency_cm-1": 43, "speed_km_per_s": 4.9, "lifetime_ps": 37, "percent_of_heat": 12.3}, {"branch": 1, "at": "q = (1/9, 1/9, 1/9)", "equivalent_wavevectors": 8, "frequency_cm-1": 27, "speed_km_per_s": 3.3, "lifetime_ps": 47, "percent_of_heat": 7.1}, {"branch": 2, "at": "q = (1/9, 1/9, 1/9)", "equivalent_wavevectors": 8, "frequency_cm-1": 27, "speed_km_per_s": 3.3, "lifetime_ps": 47, "percent_of_heat": 7.1}, {"branch": 3, "at": "q = (2/9, 0, 0)", "equivalent_wavevectors": 6, "frequency_cm-1": 52, "speed_km_per_s": 4.6, "lifetime_ps": 34, "percent_of_heat": 7.0}, {"branch": 2, "at": "q = (1/3, 1/9, 1/9)", "equivalent_wavevectors": 24, "frequency_cm-1": 46, "speed_km_per_s": 2.8, "lifetime_ps": 25, "percent_of_heat": 5.7}, {"branch": 2, "at": "q = (2/9, 2/9, 0)", "equivalent_wavevectors": 12, "frequency_cm-1": 44, "speed_km_per_s": 2.9, "lifetime_ps": 41, "percent_of_heat": 5.6}, {"branch": 1, "at": "q = (1/3, 1/9, 1/9)", "equivalent_wavevectors": 24, "frequency_cm-1": 45, "speed_km_per_s": 2.8, "lifetime_ps": 21, "percent_of_heat": 4.9}, {"branch": 1, "at": "q = (2/9, 2/9, 0)", "equivalent_wavevectors": 12, "frequency_cm-1": 38, "speed_km_per_s": 2.9, "lifetime_ps": 26, "percent_of_heat": 3.3}], "heat_capacity_weighted_anharmonic_linewidth_percent_of_frequency": 3.2, "cubic_forces_at_classical_thermal_displacements_percent_of_harmonic": 19, "four_phonon_percent_of_heat_carrying_phonons_scattering": 10, "tunnelling_percent_of_conductivity": 5}, "ground_state": {"method": "r²SCAN+U", "program": "dft", "energy_above_hull_meV_per_atom": 76, "magnetic_order": "ferromagnetic"}, "notes_on_the_results": {"notes": ["Its phonons live so long that scattering by electrons, which is left out, may well dominate. So the conductivity may be several times too high, and fall too fast with temperature.", "In r²SCAN+U the crystal has no gap, or one of under 0.1 eV. Heat that electrons carry, which is most of a good metal's, is left out, and so is their scattering of phonons. In our test, InAs, InSb and black phosphorus, whose calculated gaps are under 0.1 eV, came within 13% of their measured conductivities. Cu, TiC and θ-TaN came within 15% of the lattice's part in published calculations that have that scattering, but W was 4 times as high. Al was about 2 to 3.5 times as high as published even without it. TiN, HfN, TaC and NbC, which were checked for their high values, were 4 to 9 times as high as published lattice parts.", "The conductivity would be 11% higher without four-phonon scattering, and unchanged in the relaxation-time approximation.", "Our own correction for the longest sound waves, which phono3py's mesh samples poorly, gives 18% of the conductivity.", "The grains' walls are taken to scatter every phonon. The conductivity in grains includes 0.21 W/(m K) of tunnelling, which was calculated again with the walls' scattering added to the modes' widths.", "Tunnelling isn't calculated again for the mean values without four-phonon scattering and with one isotope of each element, but is held at 0.21 W/(m K).", "By the fitted force constants, the lowest optical mode at Γ is 111 cm⁻¹, with 100% of its kinetic energy on Ba; and the lowest mode of the waves that double the cell, at X, is 78 cm⁻¹, moving the atoms mostly along the wavevector, with 100% of its kinetic energy on Ba. A mode can be low because its atoms are heavy, so these shares needn't show which atom is held most loosely.", "A separate calculation of its harmonic spectrum, by frozen waves, found no imaginary mode at its own wavevectors.", "The remaining notes are on the crystal's structure and ground state.", "The Fe ions lie on a symmetry axis and, by a rough count from the net moment, may have their d level partly filled. Uniform strains that split it led to no clearly lower state, but no run started from a Jahn–Teller distortion that alternates from ion to ion. So r²SCAN+U could have missed a gap that needs such a distortion, or an order of the orbitals or charges.", "The crystal comes out as a metal with its U, which suits insulators: a U favours moments, and an order of charges or orbitals that would open a gap can be missed."]}, "run_times": {"this_property": ["Drawing of randomly displaced supercells: 1 s on 4 vCPUs (AMD EPYC).", "r²SCAN+U single point, 56 runs (spin-polarised): from 23 s (30 atoms, 45 k-points) to 1.7 min (50 atoms, 72 k-points) on 16 vCPUs, summing to 47 min.", "phono3py and FourPhonon, phonon Boltzmann transport with three-phonon scattering and randomly sampled four-phonon processes, after a fit of force constants to given forces (10 atoms, 729 three-phonon q-points): 50 s on 16 vCPUs (AMD EPYC).", "Together these used 13 vCPU-hours."]}}